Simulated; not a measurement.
{"subject": "Segregation of Mg to the coincidence interface of Mo(110) with Ti-terminated TiN(111)", "series": ["Guests at the coincidence interface of Mo(110) with Ti-terminated TiN(111), in which the guest changes", "Mg at the interfaces of Mo (bcc), in which the other material or the faces that meet changes"], "method": "Plane-wave PAW r²SCAN, at a cutoff of 510 eV, with no spin–orbit coupling, zero-point energy or entropy. The periodic cell has 175 sites and one guest for every 0.98 nm² of the interface, 7.7 Å from its images. Its size is fixed, and its second interface, whose atoms are held, is 13.5 Å away across the Mo. The learned potential PET-MAD proposed forms at the interface from 43 starts. r²SCAN relaxed 8 of those forms, mostly the likeliest to be lowest. The perfect crystal, in a cell of 128 sites, was searched likewise. The starts had the guest both on sites and in holes, and an atom that it replaces goes to the perfect crystal. A guest beside a vacancy wasn't tried, and a large one may lie lower there. Nor was it tried on the sites of the TiN or inside that, where it may lie lower. Relaxations ran to 0.015 eV/Å, looser than the program's default, on 4 k-points with a Gaussian smearing of 0.25 eV. Each energy is a single point on 24 k-points, at a smearing of 0.15 eV, with a search for lower electronic states, extrapolated to no smearing. In those the program solves a few k-points and interpolates to the rest, which isn't its default, and the search's trials take a coarser mesh. The other cells' meshes are about as dense. The other methods are such single points on r²SCAN's lowest structures, scaled to their own volume of Mo: PBEsol (480 eV, lengths × 0.9932) and RPBE (480 eV, lengths × 1.008). Neighbours are an element's atoms up to 1.25 times as far as its nearest. A Bader charge is left out where the program warned that the basins are ill-defined. A segregation energy is a form's energy less that of the guest's lowest form in the perfect crystal, so a negative one means that the interface binds it. Whether the guest would dissolve or precipitate isn't tested.", "known_errors": "In our tests on 6 cases at interfaces, twice the area moved the lowest segregation energy by 0.04 eV on average (8% of the mean size, and at most 0.11 eV), and the change in the work of separation by 0.07 eV on average (8% of the mean size, and at most 0.18 eV). Harder searches on other potentials found a form over 0.05 eV lower, in the bulk or at the interface, in none of 20 random cases, and on the faces in 4 of 20. None of those tests had a compound wire or SiO2. ", "lab_check": "Too few measurements could be compared to pass or fail our segregation energies at interfaces. Against the only one, a loosely measured enthalpy at Al's interface with Al₂O₃, r²SCAN bound the guest too weakly, by 57% of the measured size.", "clean_interface": {"method": "r²SCAN", "surface_cells_of_wire_and_partner": [14, 13], "angle_between_their_shortest_lattice_vectors_deg": 0.8, "wire_strain_percent": 0, "partner_principal_strains_percent": [0.2, -2.7], "wire_thickness_A": 13.5, "partner_thickness_A": 9.7, "wire_atoms_in_a_full_layer": 14, "wire_atoms_added_at_the_interface": 0, "wires_outer_layers": [{"atoms": 14, "spacing_from_the_partners_first_layer_A": 2.35}], "pairs_across_the_interface": {"Mo-N": {"shortest_A": 3.59}, "Mo-Ti": {"shortest_A": 2.71, "within_3.77_A": {"pairs_per_nm2": 51.9, "mean_A": 3.07}}}, "work_of_separation_J_m2": 5.09, "work_of_parting_one_layer_within_the_wire_J_m2": 6.05, "found_by": "learned potentials' searches over translations and the number of the wire's atoms, with the lowest forms relaxed in r²SCAN. The orientation and termination were chosen, and the interface was kept sharp."}, "in_the_perfect_crystal": [{"form": "in place of Mo", "r²SCAN": {"site_without_the_guest": {"neighbours": "14 Mo at a mean 2.91 Å", "Voronoi_volume_A3": 15.6}, "guest_to_neighbours_A": {"Mo": [2.78, 2.78, 2.78, 2.78, 2.78, 2.78, 2.78, 2.78, 3.12, 3.12, 3.12, 3.12, 3.12, 3.12]}, "guest_Voronoi_volume_A3": 16.1, "largest_move_of_the_host_A": 0.05, "guest_Bader_charge_e": 1.57, "guest_Hirshfeld_moment_muB": 0.0}, "PBEsol": {"guest_Hirshfeld_moment_muB": 0.0}, "RPBE": {"guest_Hirshfeld_moment_muB": 0.0}}], "at_the_interface": [{"form": "in place of Mo, 1.2 Å from the plane", "such_places_per_nm2": 1.02, "r²SCAN": {"site_without_the_guest": {"neighbours": "10 Mo at a mean 2.89 Å, 3 Ti at a mean 2.97 Å and 3 N at a mean 4.15 Å", "Voronoi_volume_A3": 16.2}, "guest_to_neighbours_A": {"Ti": [2.75, 3.04, 3.11], "Mo": [2.75, 2.76, 2.76, 2.77, 2.81, 2.83, 3.1, 3.11, 3.13, 3.21], "N": [3.53, 4.34]}, "guest_Voronoi_volume_A3": 16.9, "largest_move_of_the_host_A": 0.11, "guest_Bader_charge_e": 1.52, "guest_Hirshfeld_moment_muB": 0.0, "segregation_energy_eV": -0.04}, "PBEsol": {"guest_Hirshfeld_moment_muB": 0.0}, "RPBE": {"guest_Hirshfeld_moment_muB": 0.0}}, {"form": "in place of Mo, 1.2 Å from the plane", "such_places_per_nm2": 1.02, "r²SCAN": {"site_without_the_guest": {"neighbours": "10 Mo at a mean 2.89 Å, 3 Ti at a mean 2.96 Å and 3 N at a mean 4.14 Å", "Voronoi_volume_A3": 16.1}, "guest_to_neighbours_A": {"Mo": [2.75, 2.75, 2.76, 2.77, 2.82, 2.83, 3.1, 3.1, 3.11, 3.19], "Ti": [2.75, 3.03, 3.11], "N": [3.53, 4.41, 4.41]}, "guest_Voronoi_volume_A3": 16.8, "largest_move_of_the_host_A": 0.08, "guest_Bader_charge_e": 1.52, "guest_Hirshfeld_moment_muB": 0.0, "segregation_energy_eV": -0.03}}, {"form": "in place of Mo, 1.2 Å from the plane", "such_places_per_nm2": 1.02, "r²SCAN": {"site_without_the_guest": {"neighbours": "10 Mo at a mean 2.90 Å, 3 Ti at a mean 2.98 Å and 3 N at a mean 4.08 Å", "Voronoi_volume_A3": 16.4}, "guest_to_neighbours_A": {"Mo": [2.76, 2.77, 2.77, 2.77, 2.81, 2.83, 3.11, 3.11, 3.16, 3.2], "Ti": [2.76, 2.98, 3.21], "N": [3.54, 4.27]}, "guest_Voronoi_volume_A3": 17.0, "largest_move_of_the_host_A": 0.16, "guest_Bader_charge_e": 1.52, "guest_Hirshfeld_moment_muB": 0.0, "segregation_energy_eV": 0.01}}, {"form": "in place of Mo, 1.2 Å from the plane", "such_places_per_nm2": 1.02, "r²SCAN": {"site_without_the_guest": {"neighbours": "10 Mo at a mean 2.90 Å and 3 Ti at a mean 2.94 Å", "Voronoi_volume_A3": 16.3}, "guest_to_neighbours_A": {"Mo": [2.76, 2.78, 2.79, 2.81, 2.82, 2.83, 3.1, 3.11, 3.14, 3.15], "Ti": [2.79, 2.93, 3.11], "N": [3.74, 3.97, 4.06]}, "guest_Voronoi_volume_A3": 16.9, "largest_move_of_the_host_A": 0.13, "guest_Bader_charge_e": 1.53, "guest_Hirshfeld_moment_muB": 0.0, "segregation_energy_eV": 0.05}}, {"form": "in place of Mo, 1.2 Å from the plane", "such_places_per_nm2": 1.02, "r²SCAN": {"site_without_the_guest": {"neighbours": "10 Mo at a mean 2.91 Å, 4 Ti at a mean 3.13 Å and 3 N at a mean 4.01 Å", "Voronoi_volume_A3": 16.5}, "guest_to_neighbours_A": {"Mo": [2.79, 2.79, 2.79, 2.79, 2.79, 2.82, 3.11, 3.13, 3.17, 3.18], "Ti": [2.8, 2.9, 3.39], "N": [3.57, 4.18, 4.3]}, "guest_Voronoi_volume_A3": 17.2, "largest_move_of_the_host_A": 0.14, "guest_Bader_charge_e": 1.53, "guest_Hirshfeld_moment_muB": 0.0, "segregation_energy_eV": 0.09}}, {"form": "in place of Mo, 1.2 Å from the plane (the roomiest site)", "such_places_per_nm2": 1.02, "r²SCAN": {"site_without_the_guest": {"neighbours": "10 Mo at a mean 2.91 Å, 3 Ti at a mean 2.97 Å and 3 N at a mean 3.97 Å", "Voronoi_volume_A3": 16.5}, "guest_to_neighbours_A": {"Mo": [2.77, 2.8, 2.8, 2.81, 2.82, 2.82, 3.1, 3.13, 3.15, 3.17], "Ti": [2.82, 2.86, 3.26], "N": [3.66, 4.08, 4.09]}, "guest_Voronoi_volume_A3": 17.1, "largest_move_of_the_host_A": 0.14, "guest_Bader_charge_e": 1.53, "guest_Hirshfeld_moment_muB": 0.0, "segregation_energy_eV": 0.09}}, {"form": "in place of Mo, 3.4 Å from the plane (the tightest site)", "such_places_per_nm2": 1.02, "r²SCAN": {"site_without_the_guest": {"neighbours": "14 Mo at a mean 2.90 Å", "Voronoi_volume_A3": 15.5}, "guest_to_neighbours_A": {"Mo": [2.75, 2.76, 2.77, 2.78, 2.78, 2.78, 2.79, 2.8, 3.06, 3.11, 3.11, 3.11, 3.12, 3.14]}, "guest_Voronoi_volume_A3": 16.1, "largest_move_of_the_host_A": 0.11, "guest_Bader_charge_e": 1.56, "guest_Hirshfeld_moment_muB": 0.0, "segregation_energy_eV": 0.3}}], "lowest_form": {"segregation_energy_eV": {"r²SCAN": -0.04, "PBEsol": -0.01, "RPBE": -0.02}, "agreement": "In r²SCAN, PBEsol and RPBE the value is within 0.05 eV of zero."}, "cohesion": {"method": "The cell is parted between its two materials by 13 Å of vacuum, with a dipole correction, and relaxed. The change in the work of separation is the guest's energy on the faces less that in its lowest form at the interface (Rice and Wang's measure), so a positive one strengthens it and a negative one embrittles it. This is ideal brittle parting, with no plasticity, and it matters only as far as the guest gathers there. r²SCAN relaxed 4 of the potential's forms on the faces. The two materials stay joined at the cell's second interface.", "lab_check": "This sort missed its lab check, of the sign of a guest's effect on adhesion. With the guest in the lowest form that counted on either face, r²SCAN (in some cases r²SCAN+rVV10) had the right sign in 12 of 13 cases where it lowers a measured adhesion, and in 6 of 11 where it raises one (3 of 11 before we found values on oxides' faces unsound, and stopped counting them). With the guest kept on the wire's face those were 9 of 13 and 9 of 11. Most of the measurements are loose, and a bare face can be far more reactive than a real one.", "doubts": ["Some of these results are doubtful; see the notes after them."], "with_the_guest_on_the_face_of_the_wire": {"form": "in place of Mo, 0.5 Å beyond the outermost plane of the face of Mo", "r²SCAN": {"site_without_the_guest": {"neighbours": "10 Mo at a mean 2.87 Å"}, "guest_off_that_site_A": 0.47, "guest_to_neighbours_A": {"Mo": [2.89, 2.89, 2.89, 2.89, 3.04, 3.04, 3.14, 3.14, 3.37, 3.37]}, "largest_move_of_the_host_A": 0.13, "guest_Bader_charge_e": 1.42, "guest_Hirshfeld_moment_muB": 0.0, "change_in_work_function_eV": -0.03, "segregation_energy_eV": -1.23}, "PBEsol": {"guest_Hirshfeld_moment_muB": 0.0}, "RPBE": {"guest_Hirshfeld_moment_muB": 0.0}, "change_in_work_of_separation_eV_per_guest": {"r²SCAN": -1.19, "PBEsol": -1.25, "RPBE": -1.13}, "at_this_coverage": {"r²SCAN": {"J_m2": -0.19, "percent_of_the_clean_work": -3.8}}, "agreement": "The methods agree on the sign. In r²SCAN, PBEsol and RPBE it lowers the work of separation of the interface. They span 0.12 eV, or 10% of the largest."}, "with_the_guest_on_the_face_of_the_other_material": {"form": "added, 2.3 Å beyond the outermost plane of the face of TiN", "r²SCAN": {"guest_to_neighbours_A": {"Ti": [2.84, 2.85, 2.94], "N": [3.75, 3.87, 3.88]}, "largest_move_of_the_host_A": 0.04, "guest_Hirshfeld_moment_muB": 0.07, "change_in_work_function_eV": -0.73, "segregation_energy_eV": -1.06}, "PBEsol": {"guest_Hirshfeld_moment_muB": 0.01}, "RPBE": {"guest_Hirshfeld_moment_muB": 0.01}, "change_in_work_of_separation_eV_per_guest": {"r²SCAN": -1.03, "PBEsol": -1.17, "RPBE": -1.01}, "at_this_coverage": {"r²SCAN": {"J_m2": -0.17, "percent_of_the_clean_work": -3.3}}, "agreement": "The methods agree on the sign. In r²SCAN, PBEsol and RPBE it lowers the work of this parting, which isn't the easiest. They span 0.16 eV, or 14% of the largest."}, "notes_on_the_results": {"doubts": ["In r²SCAN, PBEsol and RPBE, on the faces, the cell without the guest is magnetic, and the guest can change its moments."]}}, "structure": {"about": "The lowest form at the interface, relaxed in r²SCAN, in Å, from the guest outwards. The interface is normal to z.", "cell": [[7.276, 2.573, 0.0], [-1.819, 12.863, 0.0], [1.408, 1.398, 23.122]], "atoms": "Mg 0.00 0.00 0.00; Ti 0.17 -1.34 2.40; Mo 0.90 1.27 -2.27; Mo -2.76 0.00 -0.02; Mo -0.92 2.60 -0.01; Mo 2.77 -0.03 -0.02; Mo -0.97 -1.36 -2.27; Mo 0.84 -2.71 0.02; Ti -1.45 1.30 2.34; Mo -1.83 1.23 -2.19; Mo 1.74 -1.32 -2.21; Ti 1.53 1.29 2.38; Mo 1.84 2.53 0.00; Mo -1.88 -2.60 0.01; N 0.09 0.42 3.51; Ti -2.81 -1.31 2.38; Ti 3.14 -1.29 2.37; N -1.28 -2.14 3.55; Mo -0.04 3.82 -2.20; Mo 3.54 -2.66 0.00; Mo -3.65 2.53 0.03; Mo -0.05 -0.05 -4.46; N 1.68 -2.14 3.54; Mo -3.67 -1.34 -2.23; Mo -0.07 -3.92 -2.23; Ti 0.03 3.86 2.34; N -2.84 0.42 3.55; Ti -1.15 -3.87 2.37; N 3.04 0.43 3.56; N -1.42 3.00 3.54; Ti 1.82 -3.86 2.37; N 1.51 3.00 3.55; Ti -1.33 -0.42 4.74; Ti 1.60 -0.42 4.75; Mo 2.69 3.82 -2.20; Mo 0.88 5.10 0.03; Ti 0.06 2.13 4.73; Mo -0.97 2.52 -4.44; Mo 2.68 -0.06 -4.46; Mo -2.79 3.81 -2.20; Mo 2.66 -3.92 -2.22; Mo 0.86 -2.63 -4.45; Mo -2.79 -0.05 -4.45; Mo -2.79 -3.92 -2.25; Mo -1.04 -5.24 0.00; Ti -2.87 3.87 2.35; Ti 2.93 3.86 2.35; Mo 1.77 2.52 -4.44; Mo -1.89 5.08 0.02; Mo -1.88 -2.62 -4.45; Mo 1.71 -5.24 0.01; Ti 0.23 -3.00 4.76; N 0.32 -4.70 3.53; Ti -2.87 2.14 4.75; Ti 3.00 2.14 4.75; N 0.15 -1.29 6.01; Ti -2.72 -3.00 4.76; Mo 3.58 -2.62 -4.43; Mo -3.69 2.51 -4.42; N -1.37 1.28 6.01; N 1.55 1.28 6.01; N -2.63 -4.70 3.54; Ti 3.18 -2.99 4.75; N 0.03 5.58 3.54; N 3.27 -4.70 3.54; N -2.78 -1.29 6.02; Mo 0.85 5.09 -4.42; Mo 0.85 1.23 -6.68; Ti -1.45 4.72 4.75; Ti 1.48 4.72 4.75; Ti 0.42 -6.43 2.35; Mo -0.96 -1.34 -6.68; N 3.10 -1.29 6.01; Mo -0.96 -5.20 -4.44; Mo 0.85 -6.49 -2.20; Mo 1.76 6.38 -2.19; Mo -1.88 5.09 -4.42; Ti 1.51 6.44 2.35; Mo 1.76 -1.34 -6.68; Mo -1.88 1.23 -6.68; Mo 1.76 -5.20 -4.43; Mo -1.89 -6.49 -2.20; N 0.05 3.86 6.01; N -2.90 5.59 3.54; N 2.94 5.58 3.55; N -1.22 -3.86 6.01; Ti 0.12 0.42 7.27; Ti -2.51 -6.42 2.35; N 1.73 -3.86 6.01; Ti -1.15 -5.56 4.75; Ti 1.78 -5.56 4.75; Mo -0.06 3.80 -6.66; Ti -1.29 -2.16 7.27; N -2.88 3.86 6.00; Mo -0.06 -3.91 -6.67; N 2.98 3.86 6.01; Mo -3.70 -1.34 -6.68; Ti 1.65 -2.16 7.26; Ti -2.80 0.42 7.27; Ti 3.05 0.41 7.27; Ti -1.38 3.00 7.27; Ti 1.55 3.00 7.27; Mo 2.63 7.64 0.02; Mo 2.67 3.80 -6.68; Mo -2.79 3.80 -6.66; Mo 2.67 -3.91 -6.67; Mo -2.79 -3.92 -6.68; N 4.68 -3.86 6.00; N -1.35 -0.45 8.48; N 1.57 -0.45 8.48; Ti 0.27 -4.73 7.26; N 0.08 2.14 8.47; Ti 4.60 -2.16 7.26; Mo -0.06 -0.05 -8.92; N 1.47 6.43 6.00; N -1.47 6.43 6.00; N 0.18 -3.02 8.48; Ti 0.02 5.58 7.27; Ti 2.90 7.30 4.75; N -2.83 2.15 8.47; N 3.00 2.13 8.47; Ti 3.22 -4.72 7.26; Mo -0.98 2.51 -8.90; Mo 2.67 -0.05 -8.92; Mo 0.87 -2.63 -8.90; Mo 0.85 -6.49 -6.66; Mo -2.79 -0.06 -8.92; Mo -2.79 -7.77 -4.43; Mo 1.76 6.37 -6.65; Mo 1.75 2.51 -8.91; N -2.77 -3.02 8.49; Mo -1.87 -2.62 -8.91; Mo -1.88 -6.49 -6.66; N 3.14 -3.02 8.48; Ti -2.92 5.57 7.27; Ti 2.96 5.58 7.27; Ti 0.07 -1.30 9.67; N -1.41 4.72 8.47; N 1.52 4.72 8.47; Ti -1.38 1.28 9.67; Ti 1.52 1.28 9.67; Mo -3.71 2.51 -8.89; Ti -2.85 -1.30 9.67; Ti 3.01 -1.29 9.66; N -1.17 -5.58 8.47; Mo 0.83 5.08 -8.88; N 1.79 -5.58 8.47; Mo -0.95 -5.20 -8.88; Mo -1.89 5.08 -8.86; Ti 0.10 3.87 9.67; Mo 1.77 -5.20 -8.86; Ti -1.30 -3.86 9.65; Ti 1.67 -3.86 9.64; Ti -2.82 3.87 9.66; Ti 3.00 3.86 9.67; Mo -3.68 -5.20 -8.89; Mo 0.81 1.22 -11.13; Mo -0.94 -1.32 -11.13; Mo 1.81 -1.31 -11.11; Mo -1.95 1.21 -11.13; Ti 4.65 -3.85 9.64; N 2.93 7.29 8.47; Ti -1.46 6.45 9.64; Ti 1.51 6.45 9.65; Mo -0.15 3.76 -11.10; Mo 0.00 -3.88 -11.11; Mo -3.70 -1.34 -11.13; Mo -2.85 3.76 -11.08; Mo -2.72 -3.88 -11.11; Mo 2.72 -3.89 -11.11; Mo -2.79 -7.78 -8.86; Mo -4.70 1.19 -11.12; Mo 1.74 6.35 -11.08; Mo 0.87 -6.50 -11.10; Mo -1.83 -6.48 -11.12"}, "run_times": ["relaxations with the learned potential PET-MAD, which propose the guest's sites, 3 runs (128 to 175 atoms): 103 to 144 s each on 16 vCPUs (AMD EPYC, Intel Xeon).", "r²SCAN relaxation, 14 runs (128 to 175 atoms): 151 to 1,619 s each on 8 vCPUs (AMD EPYC, Intel Xeon).", "r²SCAN single point, with a search for lower electronic states, in the DFT code, 3 runs (128 to 175 atoms): 35 to 68 s each on one H200.", "r²SCAN single point, with a search for lower electronic states, in the DFT code, 10 runs (128 to 176 atoms): 50 to 93 s each on one H100.", "PBEsol stresses of the perfect crystal, for its lattice, in the DFT code (1 atoms): 5 s on 16 vCPUs (AMD EPYC).", "PBEsol single point, with a search for lower electronic states, in the DFT code, 2 runs (128 atoms): 269 to 489 s each on 16 vCPUs (AMD EPYC, Intel Xeon).", "RPBE stresses of the perfect crystal, for its lattice, in the DFT code (1 atoms): 4 s on 16 vCPUs (AMD EPYC).", "RPBE single point, with a search for lower electronic states, in the DFT code, 5 runs (128 to 176 atoms): 19 to 93 s each on one H100.", "RPBE single point, with a search for lower electronic states, in the DFT code (128 atoms): 164 s on 16 vCPUs (AMD EPYC).", "PBEsol single point, with a search for lower electronic states, in the DFT code, 5 runs (175 to 176 atoms): 31 to 71 s each on one H100.", "r²SCAN relaxation (175 atoms): 43 s on one H200.", "r²SCAN relaxation, 5 runs (175 to 176 atoms): 34 to 57 s each on one H100.", "RPBE single point, with a search for lower electronic states, in the DFT code (175 atoms): 37 s on one H200."]}